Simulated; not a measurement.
{"film": "amorphous In–Ga–Zn oxide (In:Ga:Zn = 1:2:1)", "defect": "one added O", "method": "Plane-wave PAW DFT in our DFT code, at the one k-point (¼, ¼, ¼) and at the film's own fixed lattice. r²SCAN found the structures, with the middle of a smooth cutoff at 330 eV in the searches and then at 540 eV. HSE06, DD-PBE0 and HISS are single points at those structures, at 510 eV. DD-PBE0 has 1/ε∞ = 0.287 of exact exchange, by the film's calculated ε∞, and HISS is a double range-separated hybrid. An even number of electrons was relaxed without spin, and then tested for a lower magnetic state in r²SCAN, but in the hybrids only at a peroxide's saddles with a narrow gap. \"HSE06, relaxed\" is no single point, but has each structure converged again in HSE06. At each charge DFT relaxed starting structures about the site. Where a first round of those gave a form of the wanted sort, with an even number of electrons, a learned potential proposed more. The lowest form of that sort was taken, which needn't be the lowest in the cell. Where hops were searched, it then settled, step by step, into any lower minimum that it reaches with its charge kept, either over less than 0.2 eV or, if that minimum is no hop away, by a way no higher than its lowest hop. The film wasn't annealed about it. At −2 the added O is an oxide ion like the rest, and is taken to be the one that is left over when all O are matched to the perfect film's sites by the least movement. At 0 two O are bonded, as a peroxide. The first starts lay within about 3.5 Å of the chosen O, and were followed wherever they relaxed to. The charge −1, which has one hole within 4.2 Å of the added O, was searched from their forms. A single hole counts as trapped if two atoms have at least 0.45 of its spin in r²SCAN, by Hirshfeld's moments. r²SCAN tends to spread a hole, and to distort the film too little about it. It may find none where a hybrid would, and the hybrids' single points may bind one too weakly. That, or a missed form, would make the correlation energy U too low. So a hole was also relaxed in HSE06 directly, with the metals pushed back from one O near the defect, and the spin set there. It began from r²SCAN's lowest minimum, or from the form with no hole, and r²SCAN's starts may include its result. In \"HSE06, relaxed\", levels and comparisons between sites take the lower of the two forms, unless that hole went over 4.2 Å away. Where it's over 0.1 eV the lower, those comparisons leave out the other methods' values that involve this charge, as a film's means always do. They leave out those values in every method where HSE06's hole didn't stay at the defect, and r²SCAN's lies over 0.2 eV above one that spread or went elsewhere. A formation energy has the Fermi level at the same method's conduction edge, counts O from ½O₂ at rest, and has Kumagai and Oba's correction for a charge's images. A level (q/q′) is the Fermi level at which those charges' lowest forms tie. Unless they say otherwise, levels are counted from the same method's conduction edge in the perfect cell, with its atoms at rest, so a positive one is in the band. The valence edge is that cell's highest filled level, and a level under it means that the holes would rather be in the band. Two charges' forms may lie at different places, and what is calculated from both then includes the energy of that move. A site that has no such form, as one that traps nothing, has no value. Two sites that lead to one form count once. Each quantity is over the sites that have it in all the methods shown, if there are at least four, and a method that lacks over a fifth of its sites isn't shown. Any groups are by the metals about the defect's anion, or for a level or a filling about the O that was taken out.", "film's_making": "The film is modelled by 8 cubic, periodic and stoichiometric cells of 171 atoms, with no surface and no hydrogen of their own. A learned potential cooled each from a melt, at 10 K/ps from 1,900 to 700 K, at no pressure. r²SCAN relaxed the cells to zero pressure, though a cube keeps a shear stress of about 1 GPa, and aged them: it put a vacancy (neutral, and +2) or a proton at each O, or a hydride beside each metal atom, relaxed, undid that and relaxed again, and kept any form that was over 0.04 eV lower with no O–O or metal–metal bond. A wider search can still find lower ones. A sputtered or ALD film isn't made so, and its structure may differ.", "known_errors": {"levels": "At 30 sites of ten such defects in three compositions, r²SCAN's search was repeated with up to twice the starts and other random shakes. Of their 55 forms, 51 kept their energy within 0.05 eV. The other four differed by 0.3 to 0.5 eV (20 to 35% of r²SCAN's mean gap), two each way, so a search can miss a lower form. In cells four times as large, relaxed again in r²SCAN at the lower cutoff and with no new search, 55 formation energies moved by 0.13 eV, and 39 levels by 0.12 (root mean squares; both about 9% of that gap). Those of charged added O, of two holes and of two trapped electrons moved by up to 0.5. At the same structures, 16 r²SCAN levels differed in VASP by 0.04 eV, and 47 formation energies by 0.08 (root mean squares; 3 and 6% of that gap). From each method's conduction edge, 27 two-electron levels of added O, and of N, F or Cl in an O's place, lay on average 0.60 eV higher in r²SCAN than in the RPA with G₀W₀'s edge, and 0.42 higher in HSE06 (20 and 14% of G₀W₀'s gap). DD-PBE0's and HISS's differed from the RPA's by 2 and 4% of it (root mean squares)."}, "lab_check": {"levels": "No energy or level of this defect in an amorphous film was compared with a measurement, so those and their trends with composition are unchecked. We found no sound measured energy of a peroxide of In, Ga or Zn. In crystals, the enthalpies of making Li₂O₂, SrO₂ and BaO₂ from their metals' oxides and O₂ were compared with measured ones, at 298 K and with r²SCAN's harmonic modes. HSE06's were too high by 0.29 eV for each added O (a root mean square; 49% of their size), which misses our bar of 0.2 eV, DD-PBE0's by 49%, HISS's by 41% and r²SCAN's by 27%. HSE06's changes between metals were off by 17% of the measured changes, within our bar of 50%. HSE06's gap of amorphous InGaZnO₄ is 21% under measured ones, and DD-PBE0's and HISS's are 8 to 9% over."}, "density_g/cm³": 5.66, "sites": "16 in 8 cells, each an O that was chosen at random, apart from its cell's others", "of_which_are_in_a_lower_form_of_their_cell,_to_which_the_defect_led,_and_needn't_be_typical": 1, "of_which_had_their_hops_searched,_and_so_could_settle_lower": 16, "mean_gap_eV": {"r²SCAN": 1.6, "HSE06": 2.74, "DD-PBE0": 3.81, "HISS": 3.68, "HSE06, relaxed": 2.8}, "sites_with_a_form_from_r²SCAN's_search,_by_charge": {"0": 16, "−1": 16, "−2": 16}, "sites_with_both_even_charges,_by_the_stablest_at_the_conduction_edge": {"r²SCAN": {"−2": 16}, "HSE06": {"−2": 16}, "DD-PBE0": {"−2": 16}, "HISS": {"−2": 16}, "HSE06, relaxed": {"−2": 16}}, "the level (0/−2) from the conduction edge, in eV": {"sites": 16, "mean": {"r²SCAN": -1.02, "HSE06": -1.2, "DD-PBE0": -1.65, "HISS": -1.61, "HSE06, relaxed": -1.22}, "standard_deviation": {"r²SCAN": 0.2, "HSE06": 0.21, "DD-PBE0": 0.21, "HISS": 0.22, "HSE06, relaxed": 0.21}, "least": {"r²SCAN": -1.37, "HSE06": -1.53, "DD-PBE0": -1.99, "HISS": -1.91, "HSE06, relaxed": -1.56}, "most": {"r²SCAN": -0.65, "HSE06": -0.77, "DD-PBE0": -1.21, "HISS": -1.12, "HSE06, relaxed": -0.8}}, "the level (0/−1) from the conduction edge, in eV": {"sites": 16, "mean": {"HSE06, relaxed": -0.75}, "standard_deviation": {"HSE06, relaxed": 0.35}, "least": {"HSE06, relaxed": -1.24}, "most": {"HSE06, relaxed": -0.15}}, "the level (−1/−2) from the conduction edge, in eV": {"sites": 15, "mean": {"HSE06, relaxed": -1.7}, "standard_deviation": {"HSE06, relaxed": 0.24}, "least": {"HSE06, relaxed": -2.17}, "most": {"HSE06, relaxed": -1.3}}, "the level (0/−2) over the valence edge, in eV": {"sites": 16, "mean": {"r²SCAN": 0.58, "HSE06": 1.55, "HISS": 2.07, "HSE06, relaxed": 1.57}, "standard_deviation": {"r²SCAN": 0.26, "HSE06": 0.26, "DD-PBE0": 0.25, "HISS": 0.27, "HSE06, relaxed": 0.26}, "least": {"r²SCAN": 0.04, "HSE06": 1.08, "DD-PBE0": 1.73, "HISS": 1.67, "HSE06, relaxed": 1.1}, "most": {"r²SCAN": 0.98, "HSE06": 2.0, "DD-PBE0": 2.63, "HISS": 2.62, "HSE06, relaxed": 2.03}}, "the level (0/−1) over the valence edge, in eV": {"sites": 16, "mean": {"HSE06, relaxed": 2.04}, "standard_deviation": {"HSE06, relaxed": 0.37}, "least": {"HSE06, relaxed": 1.52}, "most": {"HSE06, relaxed": 2.67}}, "the level (−1/−2) over the valence edge, in eV": {"sites": 15, "mean": {"HSE06, relaxed": 1.08}, "standard_deviation": {"HSE06, relaxed": 0.31}, "least": {"HSE06, relaxed": 0.44}, "most": {"HSE06, relaxed": 1.52}}, "the correlation energy U, which is the second electron's level less the first's, in eV": {"sites": 16, "mean": {"HSE06, relaxed": -0.94}, "standard_deviation": {"HSE06, relaxed": 0.43}, "least": {"HSE06, relaxed": -1.39}, "most": {"HSE06, relaxed": -0.26}}, "the formation energy at charge 0, in eV": {"sites": 16, "mean": {"r²SCAN": 0.78, "HSE06": 0.93, "DD-PBE0": 0.91, "HISS": 0.83, "HSE06, relaxed": 0.92}, "standard_deviation": {"r²SCAN": 0.21, "HSE06": 0.22, "DD-PBE0": 0.23, "HISS": 0.25, "HSE06, relaxed": 0.23}, "least": {"r²SCAN": 0.5, "HSE06": 0.57, "DD-PBE0": 0.53, "HISS": 0.38, "HSE06, relaxed": 0.55}, "most": {"r²SCAN": 1.08, "HSE06": 1.23, "DD-PBE0": 1.22, "HISS": 1.2, "HSE06, relaxed": 1.22}}, "the formation energy at charge −1, in eV": {"sites": 15, "mean": {"HSE06, relaxed": 0.18}, "standard_deviation": {"HSE06, relaxed": 0.27}, "least": {"HSE06, relaxed": -0.56}, "most": {"HSE06, relaxed": 0.53}}, "the formation energy at charge −2, in eV": {"sites": 15, "mean": {"r²SCAN": -1.25, "HSE06": -1.46, "DD-PBE0": -2.38, "HISS": -2.39, "HSE06, relaxed": -1.52}, "standard_deviation": {"r²SCAN": 0.36, "HSE06": 0.35, "DD-PBE0": 0.35, "HISS": 0.35, "HSE06, relaxed": 0.35}, "most": {"r²SCAN": -0.72, "HSE06": -0.92, "DD-PBE0": -1.85, "HISS": -1.82, "HSE06, relaxed": -1.0}}}